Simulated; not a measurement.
{"formula": "Cu3Mn2F12·12H2O", "space_group": "P-1", "property": "surface energy and band edges", "of": {"face": "(0 1 0)", "terminations": ["F, with F at 0.28 Å and O at 0.51 Å beneath it as cut", "HO, with H at 0.10 Å beneath it as cut"]}, "method": {"name": "r²SCAN+U (U = 1.7 eV on Mn) on a slab", "program": "dft"}, "notes": ["The slab's two sides differ, so its energy and stress are their means, and any pair of numbers is in the order of the terminations.", "In the slab's middle, the orbitals that have a U started from the crystal's own filling. Near its faces they went on from a thinner slab's, which had started from that too. The free atoms were slightly shaken. The outer ions' other fillings weren't searched, and one may lie lower.", "The slab is bare and stoichiometric. A learned potential (PET-OMat) chose its cut and starting positions, from which r²SCAN+U relaxed it, with its middle held.", "The remaining notes are on the crystal's structure and ground state.", "r²SCAN+U can choose the wrong magnetic order, or give one to a crystal that really has none."], "caution": "Some of these results are doubtful; see the notes after them.", "structure": {"cell": {"a": 7.455, "b": 7.535, "c": 8.091, "alpha": 89.66, "beta": 88.44, "gamma": 86.76}, "sites": [["Cu", "1a", 0, 0, 0], ["Cu", "1e", 0.5, 0.5, 0], ["Cu", "1f", 0.5, 0, 0.5], ["Mn", "1d", 0.5, 0, 0], ["Mn", "1g", 0, 0.5, 0.5], ["O", "2i", 0.0341, 0.2321, 0.1033], ["O", "2i", 0.0749, 0.0995, 0.7856], ["O", "2i", 0.2481, 0.966, 0.4496], ["O", "2i", 0.2561, 0.5142, 0.9071], ["O", "2i", 0.425, 0.5964, 0.2144], ["O", "2i", 0.4815, 0.2431, 0.4144], ["H", "2i", 0.0168, 0.2153, 0.7585], ["H", "2i", 0.022, 0.2261, 0.2272], ["H", "2i", 0.1571, 0.2657, 0.0802], ["H", "2i", 0.2067, 0.1098, 0.7755], ["H", "2i", 0.1649, 0.0712, 0.4392], ["H", "2i", 0.1801, 0.8796, 0.5126], ["H", "2i", 0.1677, 0.6118, 0.9316], ["H", "2i", 0.2573, 0.499, 0.7868], ["H", "2i", 0.2957, 0.6013, 0.2433], ["H", "2i", 0.3968, 0.3269, 0.4724], ["H", "2i", 0.4506, 0.2452, 0.2968], ["H", "2i", 0.4687, 0.7168, 0.2278], ["F", "2i", 0.0039, 0.235, 0.4128], ["F", "2i", 0.0873, 0.582, 0.2941], ["F", "2i", 0.2305, 0.4553, 0.5755], ["F", "2i", 0.2834, 0.902, 0.0274], ["F", "2i", 0.4029, 0.2217, 0.1009], ["F", "2i", 0.4218, 0.1033, 0.7707]], "relaxed_in": "r²SCAN+U (U = 1.7 eV on Mn)", "starting_structure": "a measured one from the Crystallography Open Database", "slab": {"atoms": 159, "thickness_A": 22.6, "surface_cell": {"a": 7.45, "b": 8.09, "gamma": 91.6}}}, "values": {"mean_surface_energy_J_per_m2": null, "ionisation_energy_eV": null, "electron_affinity_eV": null}, "ground_state": {"method": "r²SCAN+U", "program": "dft", "energy_above_hull_meV_per_atom": 0, "magnetic_order": "ferrimagnetic", "kind_of_order_is_decided_in_this_method": false}, "notes_on_the_results": {"notes": ["The slab, or the cell that it's set against, may not have kept the crystal's state of spins and orbitals, since the slab has under a quarter of that cell's gap. So its figures are unreliable, and none is given as a value.", "The cut breaks 1.7 Cu–F (2.39 Å), 1.7 Cu–O (1.94 Å), 1.7 Mn–F (2.12 Å) and 1.7 O–H (0.98 Å) bonds per nm², besides 3.3 H–F (1.61 to 1.73 Å) contacts and 1.7 H···F (1.73 Å) hydrogen bonds, for the two new faces together.", "The remaining notes are on the crystal's structure and ground state.", "The magnetic order is undecided, since the lowest states are too close to rank with confidence.", "The gap depends on the order: in r²SCAN+U and on the same k-points, another state, with opposed spins and no net moment, has a gap that is 0.10 eV wider.", "The crystal has moments on Cu, which has no U, and in our tests on such compounds the gap in r²SCAN+U was typically a third of HSE06's."], "on_the_method": {"known_error": "None applies, since it gives no value."}}, "run_times": {"this_property": ["The learned potential PET-OMat, first guess at the structure, which DFT may not use (53 atoms): 20 s on 4 vCPUs (AMD EPYC).", "The learned potential PET-OMat, screening and relaxations of candidate slabs, 8 runs: from 10 s (at most 96 atoms) to 20 min (at most 200 atoms, 12 faces) on 16 vCPUs (AMD EPYC), summing to 40 min.", "r²SCAN+U single point, 34 runs (spin-polarised): from 25 s (53 atoms, 3×3×3 k-mesh) to 42 min (159 atoms, 64 k-points, cell with vacuum) on 16 vCPUs, summing to 4.6 h.", "r²SCAN+U relaxation in a fixed cell, 15 runs (spin-polarised): from 39 s (53 atoms, 30 k-points, 7 steps) to 24 min (159 atoms, 25 k-points, cell with vacuum, 10 steps) on 16 vCPUs, summing to 94 min.", "r²SCAN+U relaxation in a fixed cell (53 atoms, 576 k-points, spin-polarised, 7 steps): 10 min on 32 vCPUs (Intel Xeon).", "r²SCAN+U single point with band energies, 4 runs (spin-polarised): from 13 s (53 atoms, 16 k-points, bands at 1 k-point) to 9.8 min (159 atoms, 64 k-points, bands at 20 k-points, cell with vacuum) on 16 vCPUs (AMD EPYC), summing to 20 min.", "HSE06 single point with band energies (53 atoms, 16 k-points, bands at 1 k-point, spin-polarised): 1.9 min on 16 vCPUs (AMD EPYC).", "HSE06 single point, 2 runs (106 atoms, 6 k-points, spin-polarised, cell with vacuum): 82 to 86 min each on 32 vCPUs (Intel Xeon).", "Together these used 210 vCPU-hours.", "These runs were for 8 cuts of its faces together."]}}